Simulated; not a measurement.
{"formula": "AgCuRuO4", "space_group": "Imma", "property": "Bader charges", "method": {"name": "r²SCAN+U (U = 3 eV on Cu), with Bader's analysis of the density", "program": "our DFT code", "known_error": "In our tests on over 100 crystals, our DFT code's and VASP's mean charges of an element differed by 0.01 e in the median, and by about 0.3 e at most, in perchlorates, where our DFT code's match a calculation with all the electrons."}, "notes": ["Sites are numbered by element in the order of the structure's list, and are given only where an element's atoms differ by 0.05 e or more.", "A Bader charge is not an oxidation state: in a salt it's usually smaller, and in an alloy it also counts how the atoms share the space.", "Our own script averages the atoms' charges, and gives any maximum of the density on a bond between two like atoms of a non-metal or metalloid to those atoms.", "The remaining notes are on the crystal's structure and ground state.", "r²SCAN+U can choose the wrong magnetic order, or give one to a crystal that really has none.", "Where Cu is beyond divalent, the gap and the moments can be false: r²SCAN with a U gave both to LaCuO₃, whose films are paramagnetic metals (Wang et al., arXiv:2504.07369, 2025)."], "caution": "The crystal's structure or ground state is in some doubt; see the notes after the results.", "structure": {"cell": {"a": 5.648, "b": 6.005, "c": 10.033}, "sites": [["Ag", "4e", 0, 0.25, 0.6678], ["Cu", "4c", 0.25, 0.25, 0.25], ["Ru", "4a", 0, 0, 0], ["O", "8h", 0, 0.0411, 0.1951], ["O", "8i", 0.2247, 0.25, 0.9914]], "relaxed_in": "r²SCAN+U (U = 3 eV on Cu)", "starting_structure": "a calculated one from the Alexandria database"}, "values": {"mean_charges_e": {"Ag": 0.78, "Cu": 1.17, "Ru": 2.05, "O": -1.0}, "charges_of_unlike_sites_e": {"O1": -1.03, "O2": -0.98}, "mean_basin_volumes_Å3": {"Ag": 18.1, "Cu": 10.5, "Ru": 10.2, "O": 11.6}}, "ground_state": {"method": "r²SCAN+U", "program": "our DFT code", "energy_above_hull_meV_per_atom": 25, "magnetic_order": "ferrimagnetic"}, "notes_on_the_results": {"notes": ["The remaining notes are on the crystal's structure and ground state.", "The crystal has moments on Ru, which has no U, and in our tests on such compounds so narrow a gap in r²SCAN+U was typically a seventh of HSE06's.", "The ground state leaves out spin–orbit coupling, which is strong on Ru, and can change or remove the moments, and with them the order and any gap."]}, "run_times": {"this_property": ["Our DFT code, r²SCAN+U single point with Bader charges (14 atoms, 576 k-points, spin-polarised): 40 s on 16 vCPUs (AMD EPYC)."]}}